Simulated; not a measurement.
{"film": "amorphous InGaZnO₄", "defect": "one added H", "method": "Plane-wave PAW DFT in VASP 6.6.1, with the potentials In_d, Ga_d_GW, Zn, O and H, at 450 eV, in a periodic amorphous cell of about 72 metal atoms, made self-consistent at the one k-point (¼, ¼, ¼). Each run begins with a rough one in PBEsol, which in a charged cell gives a BRMIX warning, as it starts from neutral atoms. Every run is a single point at a structure that r²SCAN relaxed in our DFT code, in a cell that a learned potential had quenched. A defect's structure is a minimum from a search about one site. It needn't be the lowest there, nor its charge the stable one. The cell has one defect for about 100 O, and a uniform background cancels any charge. Its O are matched to the perfect film's by the least movement, which also names any vacant site, and a distance from the defect is from the nearest of that site and its H. The O K edge is the absorption of X-rays by one O's 1s electron, in the dipole approximation, as the mean of three polarisations. The cell is made self-consistent, without spin, with a whole 1s electron or half of one taken from that O and from the cell, in the meta-GGA r²SCAN or LAK. With that density held, the empty levels are found at four special k-points. A line's energy is its level, plus the cost in total energy of the whole hole in the same functional, plus one constant for each method, which puts crystalline ZnO's highest peak at 537.6 eV, the median of seven published spectra, which span 1.1 eV. Lines are Gaussians, 1 eV wide at half height, and there are no vibrations or excitations of a second electron. Everything is for 528 to 548 eV. The edge is where the cross-section first reaches 0.25 Mb, the mean energy is weighted by it, and a peak is a maximum that stands out by 3% of the highest. An initial-state shift is the depth of r²SCAN's 1s level with no hole, less the mean in the perfect cell. For that, the levels of the half of the atoms that lie furthest from the defect are aligned with the perfect cell's. The O is the hydroxyl's, or at a vacancy the one within 4 Å whose level the vacancy changes most, up or down. It's compared with the O at the same site of the perfect film. A film's spectrum would be the mean over all its O. The initial-state shifts aren't corrected for the charged defect's periodic images or background. In, Ga and Zn count as bonded to O within 2.65, 2.35 and 2.5 Å, and to H within 2.45, 2.2 and 2.25, and H to O within 1.3.", "film's_making": "The film is modelled by 8 cubic, periodic and stoichiometric cells of 168 atoms, with no surface and no hydrogen of their own. A learned potential cooled each from a melt, at 10 K/ps from 1,900 to 700 K, at no pressure. r²SCAN relaxed the cells to zero pressure, though a cube keeps a shear stress of about 1 GPa, and aged them: it put a vacancy (neutral, and +2) or a proton at each O, or a hydride beside each metal atom, relaxed, undid that and relaxed again, and kept any form that was over 0.04 eV lower with no O–O or metal–metal bond. A wider search can still find lower ones. A sputtered or ALD film isn't made so, and its structure may differ.", "known_errors": "At three sites in r²SCAN with a whole hole, a 3×3×3 mesh in place of the four k-points changed the cross-section by 1% on average, and moved the edge and peaks by at most 0.1 eV, though a faint peak can come or go. No larger cell was tried, and no second code has repeated a spectrum.", "lab_check": "Six measured peaks of crystalline β-Ga₂O₃, In₂O₃ and Mg(OH)₂ were compared with our nearest ones. On the scale that we had fixed beforehand, from the highest peaks of ZnO and MgO, r²SCAN's with a whole hole were 1.0 eV off on average, or 30% of the peaks' spacing, which misses our bar of 15%. That matched different peaks of MgO, so after seeing the spectra we set the scale here on ZnO alone. On it the miss is 0.5 eV (15%) with a whole hole in either functional, which is no fresh test. Half a hole does as well on the oxides, but gives no separate first peak in the hydroxide. The heights weren't checked, and we found no measured spectrum of a film like these or of a defect.", "series": "O K edges: added H atoms in amorphous InGaZnO₄", "cell": {"name": "cell 7, site 105", "atoms_with_no_defect": "In24 Ga24 Zn24 O96", "side_Å": 12.85, "film's_density_g/cm³": 5.84}, "charge": "+1", "hydrogen_is": "a hydroxyl", "atoms_within_4_Å_of_the_defect_or_described_below,_by_their_numbers_in_this_cell,_xyz_in_Å": "H 168: 0.00 0.00 0.00; O 98: 0.94 -0.06 -0.28; O 120: -1.29 -0.22 1.11; Zn 55: 0.92 -1.68 1.03; Zn 52: 0.81 1.23 -1.90; O 101: -0.90 0.37 -2.27; Zn 53: -0.31 0.68 2.60; In 18: 2.21 1.22 1.09; O 113: -0.41 -2.71 -0.53; O 165: 1.47 -0.30 2.38; In 20: -2.78 0.95 0.17; In 21: -1.09 -1.69 -2.19; O 164: 0.35 2.36 1.81; O 105: -1.73 2.57 -0.56; O 73: 2.11 2.39 -0.63; Ga 31: -2.30 -1.73 1.61; Ga 35: 2.81 -1.22 -1.47; O 114: -0.42 -2.70 2.11; O 86: 2.44 -2.51 0.08; O 145: 1.50 -2.16 -2.50; O 157: 2.55 0.38 -2.62; O 81: 3.72 0.11 -0.38; O 130: -3.73 -1.04 0.52; Ga 28: -2.43 1.15 -2.92; In 5: -0.71 3.87 0.68", "O": "atom 98", "is": "a hydroxyl's O", "neighbours_(and_how_many_O_each_metal_has)": "Zn at 2.07 Å (5 O), Zn at 2.09 Å (5 O), In at 2.26 Å (7 O); H at 0.988 Å", "from_the_defect_Å": 0.99, "in_the_perfect_film": "Zn at 1.95 Å (6 O), Ga at 1.95 Å (6 O), Zn at 2.00 Å (5 O), In at 2.17 Å (7 O)", "moved_from_there_Å": 0.37, "initial-state_shift_in_r²SCAN_eV": 0.22, "of_which_the_change_from_the_perfect_film_eV": 1.0, "absorption_in_the_perfect_film": {"cross-section_in_Mb_at_every_0.5_eV_from_528_eV": {"r²SCAN, whole hole": "0.00 0.00 0.00 0.00 0.01 0.02 0.05 0.10 0.18 0.33 0.45 0.67 0.90 0.89 0.71 0.59 0.53 0.49 0.56 0.68 0.73 0.82 0.98 1.03 1.01 1.02 1.01 0.95 0.78 0.60 0.48 0.38 0.33 0.30 0.28 0.30 0.34 0.34 0.29 0.26 0.25", "r²SCAN, half a hole": "0.00 0.00 0.00 0.01 0.02 0.05 0.08 0.12 0.22 0.33 0.48 0.72 0.86 0.83 0.69 0.59 0.55 0.54 0.60 0.64 0.67 0.78 0.98 1.10 1.17 1.22 1.26 1.23 1.09 0.93 0.75 0.58 0.47 0.40 0.38 0.43 0.44 0.38 0.33 0.31 0.32", "LAK, whole hole": "0.00 0.00 0.00 0.00 0.01 0.02 0.06 0.10 0.19 0.33 0.45 0.69 0.91 0.83 0.65 0.56 0.51 0.47 0.54 0.65 0.69 0.77 0.93 1.00 0.99 0.97 0.97 0.92 0.77 0.59 0.47 0.38 0.33 0.30 0.29 0.30 0.34 0.33 0.29 0.26 0.25"}, "peaks_in_eV_(and_Mb)": {"r²SCAN, whole hole": "534.2 (0.93), 539.4 (1.03), 546.2 (0.35)", "r²SCAN, half a hole": "534.1 (0.87), 541.1 (1.27), 545.8 (0.45)", "LAK, whole hole": "534.1 (0.92), 539.5 (1.00), 546.1 (0.34)"}, "edge_eV": {"r²SCAN, whole hole": 532.24, "r²SCAN, half a hole": 532.11, "LAK, whole hole": 532.22}, "mean_energy_eV": {"r²SCAN, whole hole": 539.12, "r²SCAN, half a hole": 539.53, "LAK, whole hole": 539.13}}, "absorption_with_the_defect": {"cross-section_in_Mb_at_every_0.5_eV_from_528_eV": {"r²SCAN, whole hole": "0.00 0.00 0.00 0.00 0.00 0.00 0.00 0.00 0.02 0.04 0.09 0.16 0.28 0.39 0.59 0.85 0.97 0.95 0.96 0.99 1.21 1.48 1.38 1.17 1.01 0.83 0.66 0.65 0.65 0.64 0.60 0.49 0.42 0.39 0.35 0.35 0.38 0.37 0.34 0.32 0.29", "r²SCAN, half a hole": "0.00 0.00 0.00 0.00 0.00 0.00 0.01 0.02 0.04 0.07 0.11 0.18 0.26 0.38 0.53 0.58 0.61 0.64 0.72 0.76 0.87 1.14 1.34 1.44 1.47 1.31 1.10 0.97 0.95 0.96 0.84 0.71 0.63 0.53 0.49 0.51 0.52 0.49 0.45 0.39 0.36", "LAK, whole hole": "0.00 0.00 0.00 0.00 0.00 0.00 0.00 0.00 0.01 0.04 0.08 0.15 0.25 0.37 0.56 0.85 0.99 0.96 0.96 0.99 1.18 1.39 1.29 1.12 1.00 0.84 0.66 0.63 0.63 0.62 0.60 0.51 0.43 0.39 0.35 0.34 0.37 0.37 0.34 0.32 0.29"}, "peaks_in_eV_(and_Mb)": {"r²SCAN, whole hole": "538.6 (1.49)", "r²SCAN, half a hole": "539.8 (1.47)", "LAK, whole hole": "536.0 (0.99), 538.6 (1.39)"}, "edge_eV": {"r²SCAN, whole hole": 533.88, "r²SCAN, half a hole": 533.97, "LAK, whole hole": 533.98}, "mean_energy_eV": {"r²SCAN, whole hole": 539.72, "r²SCAN, half a hole": 540.48, "LAK, whole hole": 539.76}}, "change_from_the_perfect_film_eV": {"edge": {"r²SCAN, whole hole": 1.64, "r²SCAN, half a hole": 1.86, "LAK, whole hole": 1.76}, "mean energy": {"r²SCAN, whole hole": 0.6, "r²SCAN, half a hole": 0.95, "LAK, whole hole": 0.63}}, "run_times": ["r²SCAN ground state, with core levels and field gradients, in VASP, 2 runs (168 to 169 atoms): 504 to 541 s each on 16 vCPUs (AMD EPYC, Intel Xeon).", "r²SCAN single point with a core hole, and its absorption at that density, in VASP, 2 runs (168 to 169 atoms): 1,531 to 2,269 s each on 16 vCPUs (AMD EPYC).", "r²SCAN single point with half a core hole, and its absorption at that density, in VASP, 2 runs (168 to 169 atoms): 1,843 to 1,935 s each on 16 vCPUs (Intel Xeon).", "LAK single point with a core hole, and its absorption at that density, in VASP, 2 runs (168 to 169 atoms): 2,576 to 3,549 s each on 16 vCPUs (AMD EPYC).", "LAK ground state, with core levels and field gradients, in VASP, 2 runs (168 to 169 atoms): 879 to 1,116 s each on 16 vCPUs (AMD EPYC)."]}